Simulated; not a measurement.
{"formula": "AgZnGaSe3", "space_group": "Cm", "property": "large polarons", "method": {"name": "r²SCAN+rVV10, by Fröhlich's model and Feynman's solution of it, from the band masses, the Born charges and the vibrations at Γ, with the response to a field in r²SCAN", "program": "dft", "known_error": "In our tests on six simple semiconductors and halides, the electrons' coupling lay within 20% of the value that follows from measurements in five (listed by Devreese, arXiv:cond-mat/0004497) and was half of it in CuCl (whose measured phonon we took from memory), and holes, edges of d or f bands and compounds of Pb, Bi or Po weren't tested."}, "notes": ["Spin–orbit coupling is left out. Where an edge is made of the levels of Se, other than s levels, it can change that carrier's mass severalfold, and the other values change with the mass.", "Masses are in electron masses, at the polar phonons' energy from each band edge, and α is the Fröhlich coupling. The model leaves out short-range forces, which can trap a carrier whatever its α.", "Here k is in the reciprocal vectors of the cell that is given.", "The remaining notes are on the crystal's structure and ground state.", "r²SCAN+rVV10 puts Cu's and Ag's filled d levels too high, so such a compound's gap is typically 0.6 to 1.1 eV too narrow, and can close."], "caution": "Some of these results are doubtful; see the notes after them.", "structure": {"cell": {"a": 13.524, "b": 3.984, "c": 5.9, "beta": 116.03}, "sites": [["Ag", "2a", 0, 0, 0], ["Zn", "2a", 0.3318, 0, 0.345], ["Ga", "2a", 0.6635, 0, 0.6589], ["Se", "2a", 0.1752, 0, 0.9169], ["Se", "2a", 0.4972, 0, 0.2873], ["Se", "2a", 0.8212, 0, 0.5713]], "relaxed_in": "r²SCAN+rVV10", "starting_structure": "a calculated one, made by putting other elements into a structure from the Materials Project or the Crystallography Open Database and relaxing it with the learned potential PET-OMat"}, "values": {"electron_frohlich_coupling": 0.253, "electron_polaron_binding_meV": 7.3, "electron_polaron_mass_m_e": 0.11, "hole_frohlich_coupling": 0.88, "hole_polaron_binding_meV": 26, "hole_polaron_mass_m_e": 1.1, "mean_longitudinal_polar_phonon_meV": 29}, "ground_state": {"method": "r²SCAN+rVV10", "program": "dft", "energy_above_hull_meV_per_atom": 21, "magnetic_order": "none"}, "notes_on_the_results": {"notes": ["ε∞ is 7.48 and ε₀ is 10.3, and 1/ε∞ − 1/ε₀, as a mean over directions, is 0.0362. The longitudinal polar modes that screen most lie between 18 and 35 meV.", "Electrons, at Γ: the conductivity mass is 0.10, and α uses ⟨√m⟩² = 0.10. Summed over the polar modes, α is 0.25, and with a mean phonon of 29 meV the length √(ħ/2mω) is 36.0 Å. The polaron is bound by 7.3 meV, and its mass is 0.11.", "Holes, at the zone-boundary point k = (1, 0, 0): the conductivity mass is 0.84, and α uses ⟨√m⟩² = 1.3. Summed over the polar modes, α is 0.88, and with a mean phonon of 29 meV the length √(ħ/2mω) is 10.1 Å. The polaron is bound by 25.7 meV, and its mass is 1.1. With the band's anisotropy, the coupling is taken to add to the polaron's mass as α = 1.35 would in a round band. By direction and band, the masses run from about 0.33 to 6.5 or more, so one mass stands for them only roughly. At 0.52 Å⁻¹ from this edge the band is still within 0.05 eV of it, where even the heaviest fitted mass would put it 0.16 eV away. So these carriers are heavier along that way than the model takes them to be, and their values are rough.", "With so narrow a calculated gap, ε∞ and a light band's mass can be far off, and the polarons' values with them."]}, "run_times": {"this_property": ["r²SCAN+rVV10 finite-difference Γ-point phonons with their ground state (6 atoms, 315 k-points): 1.9 min on 16 vCPUs (AMD EPYC).", "r²SCAN DFPT permittivity and Born charges with their ground state (6 atoms, 315 k-points, further k-points of its own for the field's response): 45 s on 16 vCPUs (AMD EPYC).", "r²SCAN+rVV10 single point with band energies, 2 runs (6 atoms, 160 k-points, bands at 105 k-points): 24 to 25 s each on 4 vCPUs (AMD EPYC).", "Together these used 45 vCPU-minutes."]}}